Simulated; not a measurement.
{"formula": "Hf12ZrN7", "space_group": "R-3", "property": "pair of antisites", "of": {"defect": "Hf and Zr on each other's sites", "charge": 0}, "method": {"name": "r²SCAN supercell, relaxed in a fixed cell", "program": "dft", "known_error": "It wasn't checked against measurement; in our tests larger cells changed it by up to 0.52 eV, and may change it by more where the two atoms aren't neighbours or leave their sites."}, "notes": ["Two nearby atoms of unlike elements, from among Hf and Zr, were exchanged in a supercell of 80 atoms that repeats every 11.5 Å, and all atoms were relaxed in the fixed cell.", "An element's sites are numbered in the order in which the structure lists them.", "The values leave out spin–orbit coupling."], "values": {"energy_to_exchange_two_nearby_atoms_eV": -0.03}, "structure": {"cell": {"a": 11.523, "c": 7.895}, "sites": [["Hf", "18f", 0.0265, 0.4379, 0.6624], ["Hf", "18f", 0.0532, 0.8782, 0.3307], ["Zr", "3a", 0, 0, 0], ["N", "3b", 0, 0, 0.5], ["N", "18f", 0.0522, 0.872, 0.8316]], "relaxed_in": "r²SCAN", "starting_structure": "a calculated one from the Alexandria database"}, "ground_state": {"method": "r²SCAN", "program": "dft", "energy_above_hull_meV_per_atom": 94, "magnetic_order": "none"}, "notes_on_the_results": {"notes": ["The cheapest pair is Hf1–Zr (3.18 Å), whose exchange takes −0.03 eV. Since that is below zero, the crystal is lower with some atoms exchanged than in this order.", "The mean distance to the atoms that were nearest to each site goes from 2.25 to 2.29 Å with Zr on Hf1's site (3 N) and from 2.28 to 2.25 Å with Hf on Zr's site (6 N).", "A learned potential (PET-OMat) gave DFT its first guesses, and found no other low minimum by pushing the atoms around this pair, leaving aside any in which it goes back. Also relaxed: Hf2–Zr (3.17 Å), 0.03 eV higher."]}, "run_times": {"this_property": ["The learned potential PET-OMat, relaxations of a supercell with an antisite pair (80 atoms, 2 defect positions): 25 s on 16 vCPUs (AMD EPYC).", "r²SCAN relaxation in a fixed cell, 3 runs (80 atoms, 16 k-points, 4 steps): 1.9 to 2.2 min each on 16 vCPUs, summing to 6.1 min.", "r²SCAN single point, 6 runs (80 atoms): from 3.2 min (16 k-points, spin-polarised) to 12 min (5×5×5 k-mesh) on 16 vCPUs, summing to 45 min.", "r²SCAN single point, 2 runs (20 atoms): 11 s (4×4×4 k-mesh) and 2.1 min (500 k-points) on 4 vCPUs (Intel Xeon).", "Together these used 14 vCPU-hours.", "Its runs, timed or not, include those on the perfect crystal."]}}